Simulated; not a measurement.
{"series": "dissociative adsorption, as the site changes (reaction: In(CH₃)₃(g) → In(CH₃)₂* + CH₃*; crystal: InAs; face: (001)-β2(2×4); cover of the other sites: none)", "what_changes": "the site", "about": "These values are gathered from the members' own records, and the series may have further members that aren't given here. A pair of members is compared in the methods that have both. The methods disagree on it if two put it in opposite orders, each by more than any stated margin, and it's otherwise too close to tell if one is within that margin. Signs are counted likewise. A percentage is null where the mean size is within the margin. Agreement between methods doesn't show that they're right.", "quantities": [{"quantity": "the adsorption energy, in eV", "methods_and_checks": ["Plane-wave PAW DFT on slabs in the DFT code, with no zero-point terms. A learned potential proposed the structures, r²SCAN+rVV10 converged them, and any other method is a single point on those. This sort of step missed our check against measurements. Against 3 measured activation energies of hydrides' and HCl's sticking on Si(001) and Ge(001), with zero-point terms added and the lowest of our mechanisms for each, r²SCAN+rVV10 was off by 0.33 eV on average (98% of their mean size), and too low in each. On the same structures the error was 0.26 eV (77%) in HSE06-D3(BJ), 0.21 eV (62%) in rev-vdW-DF2, 0.19 eV (57%) in RPBE. An apparent activation energy of sticking is only a rough measure of the saddle's energy from the gas. RPBE has no dispersion term, so can put a state that dispersion binds, as it does a large adsorbed molecule, far too high. The methods' agreement is therefore also counted without it."], "members": [{"member": "at a threefold atom at the trench's edge and the dimer atom that it bears (bare In and bare As)", "note": "In its lowest product a fragment is also bonded to a further atom of the surface, and other members may have missed such a form.", "r²SCAN+rVV10": -0.8, "HSE06-D3(BJ)": -0.95, "rev-vdW-DF2": -0.64, "RPBE": 0.14}, {"member": "at the two atoms of one dimer (bare As and bare As)", "note": "Its own record lists a doubt.", "r²SCAN+rVV10": -0.78, "HSE06-D3(BJ)": -0.91, "rev-vdW-DF2": -0.62, "RPBE": 0.14}], "agreement": {"margin": 0.03, "all methods but RPBE": {"on_each_member's_sign": {"agree": 2, "disagree": 0}, "on_each_pair's_order": {"agree": 0, "disagree": 0, "too_close_to_tell": 1}}, "all methods": {"on_each_member's_sign": {"agree": 0, "disagree": 2}, "on_each_pair's_order": {"agree": 0, "disagree": 0, "too_close_to_tell": 1}}, "HSE06-D3(BJ) against r²SCAN+rVV10": {"on_each_member's_sign": {"agree": 2, "disagree": 0}, "on_each_pair's_order": {"agree": 0, "disagree": 0, "too_close_to_tell": 1}, "mean_difference": -0.14, "mean_absolute_difference_as_percent_of_the_mean_size": 17.7, "mean_absolute_difference_in_changes_between_members_as_percent_of_their_mean_size": null}, "rev-vdW-DF2 against r²SCAN+rVV10": {"on_each_member's_sign": {"agree": 2, "disagree": 0}, "on_each_pair's_order": {"agree": 0, "disagree": 0, "too_close_to_tell": 1}, "mean_difference": 0.16, "mean_absolute_difference_as_percent_of_the_mean_size": 20.3, "mean_absolute_difference_in_changes_between_members_as_percent_of_their_mean_size": null}, "RPBE against r²SCAN+rVV10": {"on_each_member's_sign": {"agree": 0, "disagree": 2}, "on_each_pair's_order": {"agree": 0, "disagree": 0, "too_close_to_tell": 1}, "mean_difference": 0.93, "mean_absolute_difference_as_percent_of_the_mean_size": 117.7, "mean_absolute_difference_in_changes_between_members_as_percent_of_their_mean_size": null}}}, {"quantity": "the reaction energy, in eV", "methods_and_checks": ["Plane-wave PAW DFT on slabs in the DFT code, with no zero-point terms. A learned potential proposed the structures, r²SCAN+rVV10 converged them, and any other method is a single point on those. This sort of step missed our check against measurements. Against 3 measured activation energies of hydrides' and HCl's sticking on Si(001) and Ge(001), with zero-point terms added and the lowest of our mechanisms for each, r²SCAN+rVV10 was off by 0.33 eV on average (98% of their mean size), and too low in each. On the same structures the error was 0.26 eV (77%) in HSE06-D3(BJ), 0.21 eV (62%) in rev-vdW-DF2, 0.19 eV (57%) in RPBE. An apparent activation energy of sticking is only a rough measure of the saddle's energy from the gas. RPBE has no dispersion term, so can put a state that dispersion binds, as it does a large adsorbed molecule, far too high. The methods' agreement is therefore also counted without it."], "members": [{"member": "at a threefold atom at the trench's edge and the dimer atom that it bears (bare In and bare As)", "note": "In its lowest product a fragment is also bonded to a further atom of the surface, and other members may have missed such a form.", "r²SCAN+rVV10": -1.6, "HSE06-D3(BJ)": -1.78, "rev-vdW-DF2": -1.28, "RPBE": -0.44}, {"member": "at the two atoms of one dimer (bare As and bare As)", "note": "Its own record lists a doubt.", "r²SCAN+rVV10": -1.64, "HSE06-D3(BJ)": -1.84, "rev-vdW-DF2": -1.33, "RPBE": -0.57}], "agreement": {"margin": 0.03, "all methods but RPBE": {"on_each_member's_sign": {"agree": 2, "disagree": 0}, "on_each_pair's_order": {"agree": 1, "disagree": 0}}, "all methods": {"on_each_member's_sign": {"agree": 2, "disagree": 0}, "on_each_pair's_order": {"agree": 1, "disagree": 0}}, "HSE06-D3(BJ) against r²SCAN+rVV10": {"on_each_member's_sign": {"agree": 2, "disagree": 0}, "on_each_pair's_order": {"agree": 1, "disagree": 0}, "mean_difference": -0.19, "mean_absolute_difference_as_percent_of_the_mean_size": 11.7, "mean_absolute_difference_in_changes_between_members_as_percent_of_their_mean_size": 50.0}, "rev-vdW-DF2 against r²SCAN+rVV10": {"on_each_member's_sign": {"agree": 2, "disagree": 0}, "on_each_pair's_order": {"agree": 1, "disagree": 0}, "mean_difference": 0.315, "mean_absolute_difference_as_percent_of_the_mean_size": 19.4, "mean_absolute_difference_in_changes_between_members_as_percent_of_their_mean_size": 25.0}, "RPBE against r²SCAN+rVV10": {"on_each_member's_sign": {"agree": 2, "disagree": 0}, "on_each_pair's_order": {"agree": 1, "disagree": 0}, "mean_difference": 1.11, "mean_absolute_difference_as_percent_of_the_mean_size": 68.8, "mean_absolute_difference_in_changes_between_members_as_percent_of_their_mean_size": 225.0}}}]}